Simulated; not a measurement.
{"formula": "Ca2SeS", "space_group": "P4/mmm", "property": "orbital make-up of the electronic states", "method": {"name": "r²SCAN, with Löwdin's projections of the states", "program": "our DFT code", "known_error": "In our tests on 61 crystals, our DFT code and VASP agreed within 0.05 eV on a centre and 1 point on a share nine times in ten, but another choice of orbitals often changes a share by 10 to 60% of itself, and typically moves a centre by 0.1 eV, or by 0.3 for an early metal's d and 0.7 for a metal's p."}, "notes": ["Our DFT code projects the states on free atoms' orbitals, made orthogonal by Löwdin's method, and our own script averages over energy, so counts and shares are approximate.", "A shell's centre is the mean energy of the middle 80% of its filled states, over all its element's atoms, and its marks are the means around their 10% and 90% points. Its count includes its share of the bonds, so a formally empty shell has one too.", "Energies are from the valence-band top, and states are counted down to −17 eV. A shell may have gaps between its marks, so its centre is a mean and needn't be a level. Weight in a distant band can pull a mark far out, and the centre too.", "The shares of the highest filled and the lowest empty state are means over any states that are degenerate with them. Those within 0.3 eV can differ, since a flatter band nearby can outweigh that state.", "The rest of the states lies in shells that aren't named, such as most elements' outer s, or in no orbital, as between the atoms. Most metals' empty p shells aren't projected on, so their neighbours' counts and shares take in part of that weight.", "The empty d shell of Ca is projected on for the shares, and not for the counts.", "The d shell of Ca is wide enough to take in part of the neighbours' states, so its weight in the filled states can be too high.", "These states are calculated without spin–orbit coupling, which would split Se 4p.", "The remaining notes are on the crystal's structure and ground state.", "The gap in r²SCAN is typically 20 to 30% too narrow, by our tests."], "caution": "The crystal's structure or ground state is in some doubt; see the notes after the results.", "structure": {"cell": {"a": 4.115, "c": 5.819}, "sites": [["Ca", "1a", 0, 0, 0], ["Ca", "1d", 0.5, 0.5, 0.5], ["Se", "1b", 0, 0, 0.5], ["S", "1c", 0.5, 0.5, 0]], "relaxed_in": "r²SCAN", "starting_structure": "a calculated one from the Alexandria database"}, "values": {"filled_shells": {"Se 4p": {"electrons_per_atom": 5.4, "centre_eV": -1.51, "lower_mark_eV": -2.6, "upper_mark_eV": -0.7}, "S 3p": {"electrons_per_atom": 5.4, "centre_eV": -1.44, "lower_mark_eV": -2.5, "upper_mark_eV": -0.8}}, "shares_within_0.3_eV_of_the_valence_band_top_percent": {"Se 4p": 51, "S 3p": 43, "Ca 3d": 4, "the rest": 1}, "shares_within_0.3_eV_of_the_conduction_band_bottom_percent": {"Ca 3d": 92, "Se 4p": 1, "S 3p": 1, "the rest": 6}, "shares_of_the_highest_filled_state_percent": {"Se 4p": 58, "S 3p": 41, "the rest": 1}, "shares_of_the_lowest_empty_state_percent": {"Ca 3d": 94, "the rest": 6}}, "ground_state": {"method": "r²SCAN", "program": "our DFT code", "energy_above_hull_meV_per_atom": 16, "magnetic_order": "none"}, "notes_on_the_results": {"notes": ["The remaining notes are on the crystal's structure and ground state.", "Another structure of this formula, one from Alexandria in space group R-3m, lies 9 meV per atom below the crystal."]}, "run_times": {"this_property": ["Our DFT code, r²SCAN single point with density of states, 2 runs (4 atoms, 180 k-points, 1,960-point k-mesh for the density of states): 14 s each on 4 vCPUs (AMD EPYC).", "Of these, the runs added for the analysis of the shells (methods run: r²SCAN) used 56 vCPU-seconds.", "Of these, the runs added for the analysis of the band edges (methods run: r²SCAN) used 56 vCPU-seconds.", "A calculation may also rest on runs that weren't added for it."]}}